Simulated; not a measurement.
{"formula": "C16H12N2O5Zn", "space_group": "P2_1", "property": "effective masses", "method": {"name": "r²SCAN+rVV10 without spin–orbit coupling or phonons, as the bare bands' conductivity masses, averaged over each edge's carriers at 300 K", "program": "The DFT code and BoltzTraP2 26.3.1"}, "notes": ["A carrier's mass is the harmonic mean over directions.", "The distance to the next band is the least at one k-point, among the states within 0.1 eV of the edge.", "A density-of-states mass gives the effective density of states at 300 K, and can lie under the conductivity mass where a band isn't parabolic.", "Values are capped at 50 mₑ. A heavier mass is only rough, and the interpolation's noise can make it far too light.", "Coordinates of k are in the reciprocal axes of the conventional cell.", "The remaining notes are on the crystal's structure and ground state.", "The gap in r²SCAN+rVV10 is typically 20 to 30% too narrow, by our tests."], "caution": "Some of these results are doubtful; see the notes after them.", "values": {"electron_mass_mₑ": 29, "electron_masses_by_direction_mₑ": {"at 4° from a": 19, "along b": 22, "at 4° from the normal to the ab plane": "over 50"}, "electron_density_of_states_mass_mₑ": 19, "effective_density_of_conduction_states_at_300_K_per_cm3": 2.1e+21, "conduction_bottom_at": "zone-boundary point k = (0.5, 0.5, 0)", "distance_to_the_next_conduction_band_eV": 0.0, "hole_mass_mₑ": 10, "hole_masses_by_direction_mₑ": {"along b": 7.5, "at 6° from c": 8.1, "at 6° from the normal to the bc plane": 31}, "hole_density_of_states_mass_mₑ": 10, "effective_density_of_valence_states_at_300_K_per_cm3": 7.9e+20, "valence_top_at": "zone-boundary point k = (0, 0, 0.5)", "distance_to_the_next_valence_band_eV": 0.0}, "structure": {"cell": {"a": 10.053, "b": 6.975, "c": 9.998, "beta": 93.51}, "sites": [["N", "2a", 0.1088, -0.0054, 0.1508], ["N", "2a", 0.3464, 0.9826, 0.0421], ["H", "2a", -0.0928, -0.004, 0.7295], ["H", "2a", 0.0001, 0.5011, 0.6841], ["H", "2a", 0.1291, 0.3199, 0.5822], ["H", "2a", 0.189, 0.6582, 0.5739], ["H", "2a", 0.2224, 0.497, 0.0681], ["H", "2a", 0.2212, 0.4981, 0.8152], ["H", "2a", 0.1269, 0.9838, 0.6271], ["H", "2a", 0.422, 0.4619, 0.1863], ["H", "2a", 0.4504, 0.4727, 0.9369], ["H", "2a", 0.3771, 0.9687, 0.6577], ["H", "2a", 0.5047, 0.8464, 0.3613], ["H", "2a", 0.476, 0.5623, 0.6143], ["Zn", "2a", 0.3056, 0.9843, 0.2456], ["C", "2a", 0.0067, 0.4975, 0.7927], ["C", "2a", -0.0087, -0.0073, 0.9324], ["C", "2a", -0.0004, -0.0098, 0.7906], ["C", "2a", 0.1305, 0.4956, 0.0051], ["C", "2a", 0.1296, 0.497, 0.8673], ["C", "2a", 0.1092, -0.0087, 0.0162], ["C", "2a", 0.1938, 0.3723, 0.5074], ["C", "2a", 0.2275, 0.5569, 0.5028], ["C", "2a", 0.1198, 0.9837, 0.7351], ["C", "2a", 0.2412, 0.2252, 0.4154], ["C", "2a", 0.236, 0.9853, 0.958], ["C", "2a", 0.3226, 0.6464, 0.4116], ["C", "2a", 0.2412, 0.9806, 0.8172], ["C", "2a", 0.3681, 0.9723, 0.7653], ["C", "2a", 0.52, 0.4696, 0.1477], ["C", "2a", 0.4648, 0.9751, -0.0095], ["O", "2a", 0.2191, 0.0509, 0.4405], ["O", "2a", 0.2772, 0.704, 0.2982], ["O", "2a", 0.2994, 0.2743, 0.3116], ["O", "2a", 0.44, 0.6695, 0.4596], ["O", "2a", 0.5058, 0.9693, 0.3121]], "relaxed_in": "r²SCAN+rVV10", "starting_structure": "a measured one from the Crystallography Open Database"}, "ground_state": {"method": "r²SCAN+rVV10", "program": "dft", "energy_above_hull_meV_per_atom": 189, "magnetic_order": "none"}, "notes_on_the_results": {"notes": ["Electrons, whose edge lies at the zone-boundary point k = (0.5, 0.5, 0): 18.9 mₑ at 4° from a, 21.7 along b and 180 at 4° from the normal to the ab plane, with a harmonic mean of 28.7. Their density-of-states mass, with all bands and valleys, is 19.0 mₑ. Two bands meet at the edge, to within 5 meV.", "HSE06 puts the conduction bottom at zone-boundary point k = (0, 0, 0.5), so the electrons' masses may differ from these.", "The remaining notes are on the crystal's structure and ground state.", "The crystal's relaxation moved far from the starting structure.", "Its volume ends 7% smaller than in the measured structure from which it began. The calculation leaves out thermal and zero-point expansion."], "on_the_method": {"known_error": "We have no test on bands as narrow as its electrons' and holes', whose masses depend strongly on the functional, and whose real carriers often hop as small polarons."}}, "run_times": {"this_property": ["r²SCAN+rVV10 single point with band energies, 6 runs (72 atoms, 18 k-points): from 17 s (bands at 1 k-point) to 4.6 min (bands at 320 k-points) on 16 vCPUs (AMD EPYC), summing to 11 min.", "BoltzTraP2, band interpolation and Boltzmann transport (72 atoms, 12 bands, 221 irreducible k-points): 4 s on 4 vCPUs (AMD EPYC).", "Together these used 3.1 vCPU-hours."]}}